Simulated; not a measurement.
{"formula": "Ti6RhSn2", "space_group": "P-62m", "property": "plasma frequency and Fermi velocity", "method": {"name": "r²SCAN", "program": "The DFT code and BoltzTraP2 26.3.1", "known_error": "In our tests on 28 metals, its plasma frequencies missed the measured ones by 13% in the median and were mostly too high, most of all in the magnets Fe and FeSn, at 1.7 and 2.6 times the measured."}, "notes": ["BoltzTraP2 interpolated the bands from 693 irreducible k-points. The sums over the Fermi surface are at 300 K, without spin–orbit coupling. The plasma frequency is Drude's, unscreened. All electrons are taken to have one mean free path λ, which isn't calculated. Correlations that make electrons heavier are left out."], "caution": "Some of these results are doubtful; see the notes after them.", "structure": {"cell": {"a": 7.608, "c": 3.212}, "sites": [["Ti", "3f", 0.3882, 0, 0], ["Ti", "3g", 0.7458, 0, 0.5], ["Rh", "1a", 0, 0, 0], ["Sn", "2d", "1/3", "2/3", 0.5]], "relaxed_in": "r²SCAN", "starting_structure": "a calculated one from the Alexandria database"}, "values": {"plasma_frequency_eV": 3.53, "rms_fermi_velocity_1e5_m_per_s": 3.2, "resistivity_times_mean_free_path_1e-16_ohm_m2": 13.1, "lowest_plasma_frequency_eV": 1.54, "highest_plasma_frequency_eV": 5.71, "resistivity_times_mean_free_path_along_best_axis_1e-16_ohm_m2": 5.19, "resistivity_times_mean_free_path_along_worst_axis_1e-16_ohm_m2": 56.3}, "ground_state": {"method": "r²SCAN", "program": "dft", "energy_above_hull_meV_per_atom": 65, "magnetic_order": "none"}, "notes_on_the_results": {"notes": ["The plasma frequency is 1.54 eV in the ab plane and 5.71 along c, with a root mean square of 3.53. On their own k-mesh, these sums have 0.83 states per eV and atom at the Fermi level.", "The resistivity times λ is 56.3 × 10⁻¹⁶ Ω m² in the ab plane and 5.19 along c, with a harmonic mean of 13.1.", "Its free electrons move almost only along one direction. Such a metal often opens a gap by a Peierls distortion, which needs a larger cell or less symmetry than the relaxation allows."]}, "run_times": {"this_property": ["r²SCAN single point with band energies, 2 runs (9 atoms, 300 k-points): 26 s (bands at 132 k-points) and 34 s (bands at 56 k-points) on 4 vCPUs (Intel Xeon).", "r²SCAN single point with band energies, 5 runs (9 atoms, 300 k-points): from 10 s (bands at 320 k-points) to 35 s (bands at 693 k-points) on 16 vCPUs, summing to 2.0 min.", "BoltzTraP2, band interpolation and Boltzmann transport, 4 runs (9 atoms, 10 bands): from 4 s (56 irreducible k-points) to 11 s (693 irreducible k-points) on 4 vCPUs (AMD EPYC), summing to 25 s.", "Together these used 38 vCPU-minutes."]}}